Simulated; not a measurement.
{"pair": "Rh–Bi", "atomic_numbers": [45, 83], "series": ["Short-range repulsion between Rh and another atom", "Short-range repulsion between Bi and another atom"], "about": "The energy of two neutral atoms as they're pushed together, over that of the separate atoms in the same method. It sets how an ion scatters and slows in plasma etching, sputtering and implantation. Each value is that of the lowest electronic state found with the nuclei at rest. A real collision can be too fast to stay in that state, and can eject electrons, and in a solid the neighbours change the last few eV.", "method": "All-electron calculations in PySCF, spin-unrestricted, with scalar relativity (spin-free X2C), Gaussian nuclei, density fitting and no spin–orbit coupling. The basis is Dyall's uncontracted all-electron triple-zeta one, to which we added even-tempered diffuse functions, and d and f functions in its gaps. It has no counterpoise correction. Of the functionals, r²SCAN is the main one, and only ωB97M-V has a term for dispersion.", "search": "At each distance r²SCAN searched the spins and the numbers of filled σ, π, δ and φ orbitals, in the like double-zeta basis, with real orbitals and the symmetry C2v. It moved one electron at a time, tried the neighbouring distances' configurations and orbitals, and tried opposite spins on the two atoms. The other methods ranked up to twelve of its configurations within 2 eV of its lowest, in that basis. Its own lowest few and each of theirs were then run in the triple-zeta basis, where each method gives its lowest. They all start from r²SCAN's orbitals, so they can miss a state that it puts higher or lacks, as where Hartree–Fock would part the two spins further, or slide into another of the same symmetry. No solution's stability was tested, so one may be a saddle point, and too high. For each free atom, up to eight within 2 eV were run in every method. A d-block atom was also run from every high-spin filling of its s and d orbitals, and of their hybrids. Under about 100 eV, Hartree–Fock then made a like search of its own for the pair, and gives the lower of its two results. MP2 and CCSD(T) weren't run on that search's states.", "correlated_methods": "CCSD(T) is unrestricted MP2 in the triple-zeta basis, plus the difference between CCSD(T) and MP2 in the double-zeta one, without its highest empty orbitals. For the pair it's the lowest over the configurations that are lowest in r²SCAN, ωB97M-V or MP2. A run with an amplitude over 0.6 has broken down, and isn't counted, for the pair or for an atom. CCSD(T) also needs the same Hartree–Fock determinant in both bases. So under 100 eV it isn't given where a jump in the difference between their MP2 correlation energies suggests otherwise, as at about 0.2% of points. MP2 and CCSD(T) correlate the outer 30 of the 128 electrons, and are given only at distances where a gap still lies between those and the rest. In MP2 tests of four heavy pairs that freeze shallow shells, that raised the repulsion by up to 4% at 20 to 110 eV, and by up to 16% at a few eV.", "formulas": "ZBL, Kr–C and Molière aren't calculations of this pair. They're the general screened Coulomb formulas that simulators of sputtering and implantation use, with the last two on Firsov's screening length, as in SDTrimSP's manual (Mutzke et al., report IPP 2019-02).", "numerical_checks": "A sample of 89 pairs was searched again, about twice as widely. Atoms with open d shells are the hardest to search, and there is one such atom in 39 of those pairs, and two in 14. Of the sample's 1845 distances, the second search was over 0.05 eV lower at 5 (at worst by 0.08 eV, for Mg–La at 2.2 Å, or 4% of its energy of 2.11 eV), and the first at 4 (at worst by 0.12 eV, for Br–Zr at 2 Å, or 7.1% of its energy of -1.67 eV). At 24 test geometries of 12 pairs, a much finer grid, exact integrals on the same density, and dropping fewer nearly dependent functions each moved r²SCAN's repulsion by at most 0.004 eV, and at most 0.7%.", "lab_check": "This sort of pair hasn't been checked against measurements, which we have only for pairs of noble gases. Pairs of noble gases missed our check against 26 curves of 14 pairs, which were fitted to the scattering of fast beams between 1954 and 1974, and mostly come from one review (Leonas, Sov. Phys. Usp. 15, 266 (1973)). At the middles of those curves, from 0.4 to 78 eV, r²SCAN's closest approach is off by a mean 5.4% (the mark was 5%, the signed mean is +3.7% and the worst 13%), CCSD(T)'s by 5.4% and the ZBL formula's by 9.7%. In its changes between pairs, of a mean 0.61 Å, r²SCAN is off by 21% (the mark was a third), with the right sign in 219 of the 222 over 0.1 Å.", "doubts": ["All the methods lack spin–orbit coupling, which is strong in Bi. In rough tests of six pairs with W, Pt, Pb or Bi (smeared r²SCAN without spin, in the double-zeta basis), it raised the repulsion by 8 to 48% at 2 to 5 eV, and moved it by up to 5% near 35 eV, and by at most 0.6% over 200 eV. So the last few eV are probably too low, and the free atom's spin needn't be the real one's.", "Some of these results are doubtful; see the notes after them."], "free_atoms_in_r²SCAN": {"Rh": {"spin": 3, "highest_filled_level_eV": -4.94}, "Bi": {"spin": 3, "highest_filled_level_eV": -5.56}}, "energies_eV": [{"distance_Å": 0.4, "r²SCAN": 8315.8, "LDA": 8291.8, "PBE0": 8309.5, "ωB97M-V": 8314.3, "Hartree–Fock": 8329.1, "ZBL": 9012.6, "Kr–C": 7826.5, "Molière": 9484.9}, {"distance_Å": 0.45, "r²SCAN": 5815.5, "LDA": 5795.9, "PBE0": 5810.9, "ωB97M-V": 5814.8, "Hartree–Fock": 5827.7, "ZBL": 6349.2, "Kr–C": 5442.5, "Molière": 6852.3}, {"distance_Å": 0.5, "r²SCAN": 4200.7, "LDA": 4184.3, "PBE0": 4197.3, "ωB97M-V": 4200.6, "Hartree–Fock": 4212.1, "ZBL": 4575.8, "Kr–C": 3870.8, "Molière": 5024.9}, {"distance_Å": 0.6, "r²SCAN": 2350.8, "LDA": 2338.1, "PBE0": 2348.7, "ωB97M-V": 2351.4, "Hartree–Fock": 2362.6, "ZBL": 2505.4, "Kr–C": 2065.0, "Molière": 2789.9}, {"distance_Å": 0.7, "r²SCAN": 1364.4, "LDA": 1353.6, "PBE0": 1362.3, "ωB97M-V": 1364.5, "Hartree–Fock": 1373.9, "ZBL": 1446.2, "Kr–C": 1161.6, "Molière": 1596.1}, {"distance_Å": 0.8, "r²SCAN": 809.8, "LDA": 801.6, "PBE0": 808.5, "ωB97M-V": 810.1, "Hartree–Fock": 817.9, "ZBL": 868.6, "Kr–C": 678.5, "Molière": 932.7}, {"distance_Å": 0.9, "r²SCAN": 499.7, "LDA": 493.2, "PBE0": 498.9, "ωB97M-V": 500.0, "Hartree–Fock": 506.8, "ZBL": 538.4, "Kr–C": 407.1, "Molière": 553.7}, {"distance_Å": 1.0, "r²SCAN": 318.1, "LDA": 312.8, "PBE0": 317.7, "ωB97M-V": 318.6, "Hartree–Fock": 324.9, "MP2": 317.9, "CCSD(T)": 319.6, "ZBL": 342.8, "Kr–C": 249.1, "Molière": 332.9}, {"distance_Å": 1.1, "r²SCAN": 206.3, "LDA": 201.7, "PBE0": 206.0, "ωB97M-V": 206.7, "Hartree–Fock": 212.5, "MP2": 205.9, "CCSD(T)": 207.5, "ZBL": 223.5, "Kr–C": 154.6, "Molière": 202.1}, {"distance_Å": 1.2, "r²SCAN": 134.7, "LDA": 130.5, "PBE0": 134.6, "ωB97M-V": 135.2, "Hartree–Fock": 140.9, "MP2": 133.9, "CCSD(T)": 135.7, "ZBL": 148.8, "Kr–C": 97.07, "Molière": 123.8}, {"distance_Å": 1.3, "r²SCAN": 87.39, "LDA": 83.77, "PBE0": 87.37, "ωB97M-V": 87.76, "Hartree–Fock": 93.34, "MP2": 86.53, "CCSD(T)": 88.06, "ZBL": 101.0, "Kr–C": 61.47, "Molière": 76.32}, {"distance_Å": 1.4, "r²SCAN": 56.43, "LDA": 53.1, "PBE0": 56.39, "ωB97M-V": 56.59, "Hartree–Fock": 61.77, "MP2": 54.86, "CCSD(T)": 56.73, "ZBL": 69.73, "Kr–C": 39.2, "Molière": 47.34}, {"distance_Å": 1.5, "r²SCAN": 35.75, "LDA": 32.55, "PBE0": 35.77, "ωB97M-V": 36.01, "Hartree–Fock": 41.11, "MP2": 33.59, "CCSD(T)": 35.67, "ZBL": 48.92, "Kr–C": 25.15, "Molière": 29.51}, {"distance_Å": 1.6, "r²SCAN": 21.89, "LDA": 18.79, "PBE0": 21.98, "ωB97M-V": 22.22, "Hartree–Fock": 27.24, "MP2": 19.51, "CCSD(T)": 21.56, "ZBL": 34.8, "Kr–C": 16.21, "Molière": 18.48}, {"distance_Å": 1.8, "r²SCAN": 6.81, "LDA": 4.106, "PBE0": 7.013, "ωB97M-V": 7.131, "Hartree–Fock": 11.67, "MP2": 4.448, "CCSD(T)": 6.443, "ZBL": 18.25, "Kr–C": 6.816, "Molière": 7.329}, {"distance_Å": 2.0, "r²SCAN": 0.742, "LDA": -1.722, "PBE0": 1.016, "ωB97M-V": 1.087, "Hartree–Fock": 4.909, "MP2": -1.644, "CCSD(T)": 0.347, "ZBL": 9.948, "Kr–C": 2.903, "Molière": 2.943}, {"distance_Å": 2.2, "r²SCAN": -1.326, "LDA": -3.64, "PBE0": -1.002, "ωB97M-V": -0.921, "Hartree–Fock": 1.884, "MP2": -3.801, "CCSD(T)": -1.761, "ZBL": 5.58, "Kr–C": 1.249, "Molière": 1.194}, {"distance_Å": 2.4, "r²SCAN": -1.933, "LDA": -3.871, "PBE0": -1.745, "ωB97M-V": -1.685, "Hartree–Fock": 0.478, "MP2": -4.307, "CCSD(T)": -2.149, "ZBL": 3.197, "Kr–C": 0.542, "Molière": 0.488}], "closest_approach": {"about": "The turning point of a head-on collision with that energy in the centre-of-mass frame, by interpolating each method's energies.", "values": [{"energy_eV": 1, "distance_Å": {"r²SCAN": 1.985, "LDA": 1.882, "PBE0": 2.001, "ωB97M-V": 2.006, "Hartree–Fock": 2.301, "MP2": 1.889, "CCSD(T)": 1.965, "ZBL": 2.835, "Kr–C": 2.253, "Molière": 2.24}, "formulas'_errors_in_%_of_r²SCAN's_distance": {"ZBL": 42.8, "Kr–C": 13.5, "Molière": 12.8}, "of_the_methods_but_Hartree–Fock": {"spread_in_%_of_r²SCAN's_distance": 6.2, "against_ZBL": "all stop the atoms closer together"}}, {"energy_eV": 3, "distance_Å": {"r²SCAN": 1.9, "LDA": 1.826, "PBE0": 1.908, "ωB97M-V": 1.911, "Hartree–Fock": 2.109, "MP2": 1.834, "CCSD(T)": 1.888, "ZBL": 2.423, "Kr–C": 1.992, "Molière": 1.996}, "formulas'_errors_in_%_of_r²SCAN's_distance": {"ZBL": 27.5, "Kr–C": 4.9, "Molière": 5.0}, "of_the_methods_but_Hartree–Fock": {"spread_in_%_of_r²SCAN's_distance": 4.5, "against_ZBL": "all stop the atoms closer together"}}, {"energy_eV": 10, "distance_Å": {"r²SCAN": 1.74, "LDA": 1.697, "PBE0": 1.743, "ωB97M-V": 1.745, "Hartree–Fock": 1.836, "MP2": 1.704, "CCSD(T)": 1.734, "ZBL": 1.998, "Kr–C": 1.711, "Molière": 1.732}, "formulas'_errors_in_%_of_r²SCAN's_distance": {"ZBL": 14.9, "Kr–C": -1.7, "Molière": -0.4}, "of_the_methods_but_Hartree–Fock": {"spread_in_%_of_r²SCAN's_distance": 2.8, "against_ZBL": "all stop the atoms closer together"}}, {"energy_eV": 30, "distance_Å": {"r²SCAN": 1.537, "LDA": 1.516, "PBE0": 1.537, "ωB97M-V": 1.539, "Hartree–Fock": 1.577, "MP2": 1.522, "CCSD(T)": 1.535, "ZBL": 1.645, "Kr–C": 1.46, "Molière": 1.497}, "formulas'_errors_in_%_of_r²SCAN's_distance": {"ZBL": 7.0, "Kr–C": -5.0, "Molière": -2.6}, "of_the_methods_but_Hartree–Fock": {"spread_in_%_of_r²SCAN's_distance": 1.5, "against_ZBL": "all stop the atoms closer together"}}, {"energy_eV": 100, "distance_Å": {"r²SCAN": 1.269, "LDA": 1.26, "PBE0": 1.269, "ωB97M-V": 1.27, "Hartree–Fock": 1.283, "MP2": 1.267, "CCSD(T)": 1.271, "ZBL": 1.303, "Kr–C": 1.194, "Molière": 1.244}, "formulas'_errors_in_%_of_r²SCAN's_distance": {"ZBL": 2.6, "Kr–C": -5.9, "Molière": -2.0}, "of_the_methods_but_Hartree–Fock": {"spread_in_%_of_r²SCAN's_distance": 0.8, "against_ZBL": "all stop the atoms closer together"}}, {"energy_eV": 300, "distance_Å": {"r²SCAN": 1.013, "LDA": 1.009, "PBE0": 1.013, "ωB97M-V": 1.014, "Hartree–Fock": 1.018, "MP2": 1.013, "CCSD(T)": 1.015, "ZBL": 1.031, "Kr–C": 0.962, "Molière": 1.021}, "formulas'_errors_in_%_of_r²SCAN's_distance": {"ZBL": 1.7, "Kr–C": -5.1, "Molière": 0.7}, "of_the_methods_but_Hartree–Fock": {"spread_in_%_of_r²SCAN's_distance": 0.5, "against_ZBL": "all stop the atoms closer together"}}, {"energy_eV": 1000, "distance_Å": {"r²SCAN": 0.759, "LDA": 0.757, "PBE0": 0.758, "ωB97M-V": 0.759, "Hartree–Fock": 0.76, "ZBL": 0.772, "Kr–C": 0.727, "Molière": 0.787}, "formulas'_errors_in_%_of_r²SCAN's_distance": {"ZBL": 1.7, "Kr–C": -4.2, "Molière": 3.7}, "of_the_methods_but_Hartree–Fock": {"spread_in_%_of_r²SCAN's_distance": 0.2, "against_ZBL": "all stop the atoms closer together"}}, {"energy_eV": 3000, "distance_Å": {"r²SCAN": 0.557, "LDA": 0.556, "PBE0": 0.557, "ωB97M-V": 0.557, "Hartree–Fock": 0.557, "ZBL": 0.569, "Kr–C": 0.539, "Molière": 0.587}, "formulas'_errors_in_%_of_r²SCAN's_distance": {"ZBL": 2.2, "Kr–C": -3.1, "Molière": 5.5}, "of_the_methods_but_Hartree–Fock": {"spread_in_%_of_r²SCAN's_distance": 0.2, "against_ZBL": "all stop the atoms closer together"}}]}, "momentum_transfer_cross_section": {"about": "The classical scattering integral of 1 − cos θ over the impact area, at that energy in the centre-of-mass frame, by our own quadrature. A calculated curve counts only where it's positive, so the pair's attraction is left out. The nuclear stopping is the energy that the moving atom loses to one at rest, integrated over the impact area, and so is that area times half its loss in a head-on collision. It's for the elements' mean masses, and leaves out electronic stopping.", "values": [{"energy_eV": 100, "area_Å²": {"r²SCAN": 5.76, "LDA": 5.68, "PBE0": 5.75, "ωB97M-V": 5.76, "Hartree–Fock": 5.88, "MP2": 5.73, "CCSD(T)": 5.77, "ZBL": 6.11, "Kr–C": 5.05, "Molière": 5.41}, "formulas'_errors_in_%_of_r²SCAN's_area": {"ZBL": 6.2, "Kr–C": -12.4, "Molière": -6.0}, "nuclear_stopping": {"Rh on Bi": {"energy_in_the_laboratory_eV": 149, "eV_Å²": {"r²SCAN": 380.0, "ZBL": 403.0}}, "Bi on Rh": {"energy_in_the_laboratory_eV": 303, "eV_Å²": {"r²SCAN": 772.0, "ZBL": 819.0}}}}, {"energy_eV": 300, "area_Å²": {"r²SCAN": 3.79, "LDA": 3.76, "PBE0": 3.79, "ωB97M-V": 3.8, "Hartree–Fock": 3.83, "MP2": 3.8, "CCSD(T)": 3.81, "ZBL": 3.89, "Kr–C": 3.36, "Molière": 3.73}, "formulas'_errors_in_%_of_r²SCAN's_area": {"ZBL": 2.6, "Kr–C": -11.5, "Molière": -1.7}, "nuclear_stopping": {"Rh on Bi": {"energy_in_the_laboratory_eV": 448, "eV_Å²": {"r²SCAN": 751.0, "ZBL": 770.0}}, "Bi on Rh": {"energy_in_the_laboratory_eV": 909, "eV_Å²": {"r²SCAN": 1530.0, "ZBL": 1560.0}}}}, {"energy_eV": 1000, "area_Å²": {"r²SCAN": 2.18, "LDA": 2.17, "PBE0": 2.18, "ωB97M-V": 2.18, "Hartree–Fock": 2.19, "ZBL": 2.24, "Kr–C": 1.99, "Molière": 2.3}, "formulas'_errors_in_%_of_r²SCAN's_area": {"ZBL": 3.0, "Kr–C": -8.8, "Molière": 5.4}, "nuclear_stopping": {"Rh on Bi": {"energy_in_the_laboratory_eV": 1492, "eV_Å²": {"r²SCAN": 1440.0, "ZBL": 1480.0}}, "Bi on Rh": {"energy_in_the_laboratory_eV": 3031, "eV_Å²": {"r²SCAN": 2920.0, "ZBL": 3000.0}}}}, {"energy_eV": 3000, "area_Å²": {"r²SCAN": 1.22, "LDA": 1.22, "PBE0": 1.22, "ωB97M-V": 1.22, "Hartree–Fock": 1.22, "ZBL": 1.26, "Kr–C": 1.13, "Molière": 1.34}, "formulas'_errors_in_%_of_r²SCAN's_area": {"ZBL": 3.4, "Kr–C": -7.4, "Molière": 9.7}, "nuclear_stopping": {"Rh on Bi": {"energy_in_the_laboratory_eV": 4477, "eV_Å²": {"r²SCAN": 2420.0, "ZBL": 2500.0}}, "Bi on Rh": {"energy_in_the_laboratory_eV": 9092, "eV_Å²": {"r²SCAN": 4910.0, "ZBL": 5080.0}}}}]}, "electronic_states": {"about": "In r²SCAN. The screening is the energy as a share of the bare nuclei's repulsion. The spin is the excess of electrons with one spin over those with the other, or 2S. Where S² is well over S(S + 1), the determinant mixes several spin states, and its spin needn't be the true ground state's. Other methods' spins are given where their lowest configuration's differs. A dipole is positive if the second atom's end is. The next configuration's energy is over the lowest's, and is given only where one that was run lies within 1 eV. It has to differ in its numbers of σ, π, δ or φ electrons, or of doubly filled orbitals.", "values": [{"distance_Å": 0.4, "screening": 0.0618, "electrons": "44 σ, 52 π, 24 δ, 8 φ", "spin": 0, "S²": 0.0, "highest_filled_level_eV": -5.25, "dipole_D": -0.37, "starts_tried": 6}, {"distance_Å": 0.45, "screening": 0.0487, "electrons": "44 σ, 52 π, 24 δ, 8 φ", "spin": 0, "S²": 0.0, "highest_filled_level_eV": -5.49, "dipole_D": -4.94, "starts_tried": 12}, {"distance_Å": 0.5, "screening": 0.0391, "electrons": "45 σ, 52 π, 24 δ, 7 φ", "spin": 2, "S²": 2.01, "highest_filled_level_eV": -5.14, "dipole_D": -0.58, "next_configuration_eV": 0.52, "starts_tried": 18}, {"distance_Å": 0.6, "screening": 0.0262, "electrons": "46 σ, 52 π, 24 δ, 6 φ", "spin": 0, "S²": 1.0, "highest_filled_level_eV": -3.18, "dipole_D": 2.98, "spin_in_other_methods": {"Hartree–Fock": 2}, "starts_tried": 27}, {"distance_Å": 0.7, "screening": 0.0178, "electrons": "46 σ, 54 π, 24 δ, 4 φ", "spin": 2, "S²": 2.01, "highest_filled_level_eV": -3.18, "dipole_D": 3.07, "next_configuration_eV": 0.89, "starts_tried": 19}, {"distance_Å": 0.8, "screening": 0.012, "electrons": "46 σ, 54 π, 24 δ, 4 φ", "spin": 2, "S²": 2.01, "highest_filled_level_eV": -4.17, "dipole_D": 2.53, "next_configuration_eV": 0.95, "starts_tried": 13}, {"distance_Å": 0.9, "screening": 0.00836, "electrons": "46 σ, 54 π, 24 δ, 4 φ", "spin": 2, "S²": 2.01, "highest_filled_level_eV": -5.03, "dipole_D": 2.76, "next_configuration_eV": 0.57, "starts_tried": 11}, {"distance_Å": 1.0, "screening": 0.00592, "electrons": "45 σ, 55 π, 24 δ, 4 φ", "spin": 2, "S²": 2.01, "highest_filled_level_eV": -4.98, "dipole_D": 0.98, "next_configuration_eV": 0.78, "starts_tried": 11}, {"distance_Å": 1.1, "screening": 0.00422, "electrons": "45 σ, 55 π, 24 δ, 4 φ", "spin": 2, "S²": 2.01, "highest_filled_level_eV": -4.89, "dipole_D": 1.11, "next_configuration_eV": 0.56, "starts_tried": 13}, {"distance_Å": 1.2, "screening": 0.00301, "electrons": "46 σ, 54 π, 24 δ, 4 φ", "spin": 2, "S²": 2.02, "highest_filled_level_eV": -4.68, "dipole_D": 1.98, "next_configuration_eV": 0.42, "starts_tried": 30}, {"distance_Å": 1.3, "screening": 0.00211, "electrons": "46 σ, 54 π, 24 δ, 4 φ", "spin": 2, "S²": 2.08, "highest_filled_level_eV": -4.63, "dipole_D": 1.09, "next_configuration_eV": 0.94, "starts_tried": 28}, {"distance_Å": 1.4, "screening": 0.00147, "electrons": "46 σ, 54 π, 24 δ, 4 φ", "spin": 2, "S²": 2.09, "highest_filled_level_eV": -4.23, "dipole_D": 0.8, "next_configuration_eV": 0.08, "starts_tried": 33}, {"distance_Å": 1.5, "screening": 0.000997, "electrons": "47 σ, 53 π, 24 δ, 4 φ", "spin": 2, "S²": 2.01, "highest_filled_level_eV": -4.09, "dipole_D": 0.9, "spin_in_other_methods": {"MP2": 0, "CCSD(T)": 0}, "next_configuration_eV": 0.2, "starts_tried": 37}, {"distance_Å": 1.6, "screening": 0.000651, "electrons": "48 σ, 52 π, 24 δ, 4 φ", "spin": 0, "S²": 0.0, "highest_filled_level_eV": -4.33, "dipole_D": 0.64, "spin_in_other_methods": {"Hartree–Fock": 2}, "next_configuration_eV": 0.27, "starts_tried": 31}, {"distance_Å": 1.8, "screening": 0.000228, "electrons": "48 σ, 52 π, 24 δ, 4 φ", "spin": 0, "S²": 0.0, "highest_filled_level_eV": -4.53, "dipole_D": 0.46, "spin_in_other_methods": {"Hartree–Fock": 4}, "next_configuration_eV": 0.56, "starts_tried": 24}, {"distance_Å": 2.0, "screening": 2.76e-05, "electrons": "48 σ, 52 π, 24 δ, 4 φ", "spin": 0, "S²": 0.0, "highest_filled_level_eV": -4.52, "dipole_D": 0.45, "spin_in_other_methods": {"Hartree–Fock": 4}, "next_configuration_eV": 0.41, "starts_tried": 36}, {"distance_Å": 2.2, "screening": -5.42e-05, "electrons": "48 σ, 52 π, 24 δ, 4 φ", "spin": 0, "S²": 0.0, "highest_filled_level_eV": -4.47, "dipole_D": 0.38, "spin_in_other_methods": {"Hartree–Fock": 4}, "next_configuration_eV": 0.12, "starts_tried": 36}, {"distance_Å": 2.4, "screening": -8.63e-05, "electrons": "47 σ, 54 π, 23 δ, 4 φ", "spin": 4, "S²": 6.01, "highest_filled_level_eV": -4.66, "dipole_D": -1.8, "spin_in_other_methods": {"MP2": 0, "CCSD(T)": 0}, "next_configuration_eV": 0.07, "starts_tried": 44}]}, "convergence_with_the_basis": [{"distance_Å": 0.6, "r²SCAN_eV": {"double_zeta": 2380.1, "triple_zeta": 2350.8, "quadruple_zeta": 2340.2}, "triple_over_quadruple_in_%": 0.5}, {"distance_Å": 1.0, "r²SCAN_eV": {"double_zeta": 325.0, "triple_zeta": 318.1, "quadruple_zeta": 316.3}, "triple_over_quadruple_in_%": 0.6}, {"distance_Å": 1.5, "r²SCAN_eV": {"double_zeta": 36.55, "triple_zeta": 35.75, "quadruple_zeta": 35.63}, "triple_over_quadruple_in_%": 0.4}, {"distance_Å": 1.8, "r²SCAN_eV": {"double_zeta": 7.069, "triple_zeta": 6.81, "quadruple_zeta": 6.755}, "triple_over_quadruple_in_%": 0.8}], "against_VASP": {"about": "How close VASP's PAW files can come. These are other runs than those above: r²SCAN without spin and with Fermi smearing of 0.3 eV, for the pair and its atoms, so that both codes treat spin and occupations alike. The values are free energies. VASP had its PBE-made files, a cubic box of 11 Å and the stated cutoff. Its error is against PySCF with all electrons, and includes those of its frozen cores, its overlapping spheres, its cutoff and its box, and that of PySCF's basis. The box's reached 3.5% in tests with Cs, at 3 eV. VASP's error is given as a percentage only where the all-electron repulsion is over 3 eV. A null is a run that didn't converge or finish, as VASP's may not where its spheres overlap far.", "values": [{"distance_Å": 1.1, "all_electrons_eV": 205.1, "VASP_eV": {"Rh and Bi at 400 eV": 32.11, "Rh_pv and Bi_d at 400 eV": 112.7, "Rh_sv_GW and Bi_sv_GW at 900 eV": 219.1}, "error_in_%": {"Rh and Bi at 400 eV": -84.3, "Rh_pv and Bi_d at 400 eV": -45.1, "Rh_sv_GW and Bi_sv_GW at 900 eV": 6.8}}, {"distance_Å": 1.2, "all_electrons_eV": 133.6, "VASP_eV": {"Rh and Bi at 400 eV": 23.45, "Rh_pv and Bi_d at 400 eV": 74.37, "Rh_sv_GW and Bi_sv_GW at 900 eV": 139.4}, "error_in_%": {"Rh and Bi at 400 eV": -82.4, "Rh_pv and Bi_d at 400 eV": -44.3, "Rh_sv_GW and Bi_sv_GW at 900 eV": 4.3}}, {"distance_Å": 1.3, "all_electrons_eV": 86.34, "VASP_eV": {"Rh and Bi at 400 eV": 17.94, "Rh_pv and Bi_d at 400 eV": 50.98, "Rh_sv_GW and Bi_sv_GW at 900 eV": 89.61}, "error_in_%": {"Rh and Bi at 400 eV": -79.2, "Rh_pv and Bi_d at 400 eV": -41.0, "Rh_sv_GW and Bi_sv_GW at 900 eV": 3.8}}, {"distance_Å": 1.4, "all_electrons_eV": 55.09, "VASP_eV": {"Rh and Bi at 400 eV": 14.08, "Rh_pv and Bi_d at 400 eV": 35.77, "Rh_sv_GW and Bi_sv_GW at 900 eV": 57.11}, "error_in_%": {"Rh and Bi at 400 eV": -74.4, "Rh_pv and Bi_d at 400 eV": -35.1, "Rh_sv_GW and Bi_sv_GW at 900 eV": 3.7}}, {"distance_Å": 1.5, "all_electrons_eV": 34.34, "VASP_eV": {"Rh and Bi at 400 eV": 10.94, "Rh_pv and Bi_d at 400 eV": 24.94, "Rh_sv_GW and Bi_sv_GW at 900 eV": 35.41}, "error_in_%": {"Rh and Bi at 400 eV": -68.1, "Rh_pv and Bi_d at 400 eV": -27.4, "Rh_sv_GW and Bi_sv_GW at 900 eV": 3.1}}, {"distance_Å": 1.6, "all_electrons_eV": 20.57, "VASP_eV": {"Rh and Bi at 400 eV": 7.918, "Rh_pv and Bi_d at 400 eV": 16.57, "Rh_sv_GW and Bi_sv_GW at 900 eV": 21.02}, "error_in_%": {"Rh and Bi at 400 eV": -61.5, "Rh_pv and Bi_d at 400 eV": -19.4, "Rh_sv_GW and Bi_sv_GW at 900 eV": 2.2}}, {"distance_Å": 1.8, "all_electrons_eV": 5.577, "VASP_eV": {"Rh and Bi at 400 eV": 2.241, "Rh_pv and Bi_d at 400 eV": 5.245, "Rh_sv_GW and Bi_sv_GW at 900 eV": 5.666}, "error_in_%": {"Rh and Bi at 400 eV": -59.8, "Rh_pv and Bi_d at 400 eV": -5.9, "Rh_sv_GW and Bi_sv_GW at 900 eV": 1.6}}, {"distance_Å": 2.0, "all_electrons_eV": -0.588, "VASP_eV": {"Rh and Bi at 400 eV": -1.399, "Rh_pv and Bi_d at 400 eV": -0.524, "Rh_sv_GW and Bi_sv_GW at 900 eV": -0.568}}, {"distance_Å": 2.2, "all_electrons_eV": -2.825, "VASP_eV": {"Rh and Bi at 400 eV": -3.015, "Rh_pv and Bi_d at 400 eV": -2.799, "Rh_sv_GW and Bi_sv_GW at 900 eV": -2.82}}, {"distance_Å": 2.4, "all_electrons_eV": -3.35, "VASP_eV": {"Rh and Bi at 400 eV": -3.412, "Rh_pv and Bi_d at 400 eV": -3.344, "Rh_sv_GW and Bi_sv_GW at 900 eV": -3.346}}]}, "notes_on_the_results": {"doubts": ["At 1.8, 2, 2.2, 2.4 Å MP2 is over 1.5 eV and over 10% from CCSD(T), so its second order isn't enough there."]}, "run_times": ["a free atom's levels in PySCF, in r²SCAN and then Hartree–Fock, to choose its frozen core, 2 runs (1 atoms): 11 to 23 s each on 16 vCPUs (AMD EPYC, Intel Xeon).", "all-electron runs of a free atom in PySCF: a search of its configurations in r²SCAN, and then LDA, PBE0, ωB97M-V, Hartree–Fock, MP2 and CCSD(T), 2 runs (1 atoms): 89 to 264 s each on 16 vCPUs (AMD EPYC).", "all-electron runs of the pair at each distance in PySCF: a search of its configurations in r²SCAN, and then LDA, PBE0, ωB97M-V, Hartree–Fock, MP2 and CCSD(T) (2 atoms): 13,442 s on 32 vCPUs (AMD EPYC).", "a search of the pair's configurations, in all-electron Hartree–Fock in PySCF (2 atoms): 5,287 s on 32 vCPUs (AMD EPYC).", "all-electron runs of a free atom in PySCF, from each high-spin filling of its s and d orbitals: r²SCAN, LDA, PBE0, ωB97M-V, Hartree–Fock, MP2 and CCSD(T) (1 atoms): 146 s on 16 vCPUs (AMD EPYC).", "all-electron r²SCAN single points without spin in PySCF, of the pair and its atoms (2 atoms): 404 s on 16 vCPUs (AMD EPYC)."]}